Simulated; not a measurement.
{"formula": "La6CoAg2N", "space_group": "P2_1/c", "property": "Bader charges", "method": {"name": "r²SCAN, with Bader's analysis of the density", "program": "our DFT code", "known_error": "In our tests on over 100 crystals, our DFT code's and VASP's mean charges of an element differed by 0.01 e in the median, and by about 0.3 e at most, in perchlorates, where our DFT code's match a calculation with all the electrons."}, "notes": ["Sites are numbered by element in the order of the structure's list, and are given only where an element's atoms differ by 0.05 e or more.", "A Bader charge is not an oxidation state: in a salt it's usually smaller, and in an alloy it also counts how the atoms share the space.", "Our own script averages the atoms' charges, and gives any maximum of the density on a bond between two like atoms of a non-metal or metalloid to those atoms.", "Electrons between the atoms, as in an electride, count as an atom's unless the density has a maximum there."], "caution": "The crystal's structure or ground state is in some doubt; see the notes after the results.", "structure": {"cell": {"a": 7.038, "b": 7.515, "c": 12.482, "beta": 122.55}, "sites": [["La", "4e", 0.1471, 0.2004, 0.4503], ["La", "4e", 0.2706, 0.7088, 0.4494], ["La", "4e", 0.3721, 0.0204, 0.2638], ["Co", "2a", 0, 0, 0], ["Ag", "4e", 0.2047, 0.0787, 0.7483], ["N", "2d", 0.5, 0, 0.5]], "relaxed_in": "r²SCAN", "starting_structure": "a calculated one from the Alexandria database"}, "values": {"mean_charges_e": {"La": 1.12, "Co": -1.55, "Ag": -1.67, "N": -1.82}, "charges_of_unlike_sites_e": {"La1": 1.1, "La2": 1.1, "La3": 1.16}, "mean_basin_volumes_Å3": {"La": 27.4, "Co": 24.8, "Ag": 36.4, "N": 16.0}}, "ground_state": {"method": "r²SCAN", "program": "our DFT code", "energy_above_hull_meV_per_atom": 78, "magnetic_order": "ferromagnetic", "kind_of_order_is_decided_in_this_method": false}, "notes_on_the_results": {"notes": ["The remaining notes are on the crystal's structure and ground state.", "The magnetic order is undecided, since the lowest states are too close to rank with confidence. DFT often gives a metal weak moments that the real one lacks, so this one's may not be real."]}, "run_times": {"this_property": ["Our DFT code, r²SCAN single point with Bader charges (20 atoms, 168 k-points, spin-polarised): 9.3 min on 16 vCPUs (Intel Xeon)."]}}